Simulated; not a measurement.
{"step": "SiH3N(CH3)2* → SiH2N(CH3)2* + H*", "covered_by": "PF3*, 3 in the cell, or 2.9 a nm²", "face": "δ-Ni₂Si(100)", "about": "Part of a network of reactions for the thermal atomic layer deposition of Ni2Si on itself. The slab was cut from the crystal at rev-vdW-DF2's lattice (a = 5.016, b = 3.715, c = 7.040 Å), and is 6.9 Å thick, with its lowest 44% of atoms held and Ni outermost. In rev-vdW-DF2 it had the lowest surface energy, by only 1 to 3%, of 57 endings of 9 low-index faces that aren't polar, each in its smallest cell, at chemical potentials midway between those of the film's equilibria with its two neighbouring solids. In rev-vdW-DF2's tests of this slab with Cl, CO and an adatom, a finer k-mesh than the energies' moved an energy of adsorption by up to 0.007 eV (0.5%), a wider cell (where the site was the same) by 0.009 eV (0.7%), and more held layers by 0.07 eV (5.0%), where the percentages are of those energies' mean size. The film is taken to be this form of the crystal, though it may grow in another, or be amorphous.", "method": "Plane-wave PAW DFT in our DFT code. rev-vdW-DF2 made the structures and vibrations, from starts that learned potentials proposed, and r²SCAN+rVV10, optB88-vdW and RPBE are single points on those structures. optB88-vdW is close kin to rev-vdW-DF2, so their agreement shows little. RPBE has no dispersion, so it binds large fragments too weakly, to the slab and to each other. A star marks what is adsorbed. Energies are electronic, with no zero-point energy unless they say so. PET-MAD ran with D3 dispersion. The slab is Ni48Si24, with its lowest 32 atoms held, in a cell of 1.05 nm² by 25 Å, with a dipole correction. Its k-mesh is 2×2 shifted for structures and 3×3 for energies, which are extrapolated from a Gaussian smearing of 0.2 eV. Each energy had a search for lower electronic states. rev-vdW-DF2's also tested for a magnet, and the other methods have spin only where it found one. In a bond or a structure the slab's atoms are marked (s) and the layer's (l), and z is from the slab's highest atom under the layer alone. Atoms count as bonded within 1.22 times the sum of their covalent radii plus 0.1 Å, and hollows of different stacking aren't told apart. Wavenumbers are with the slab held still, so by the reduced mass the stretch of a bond to one of its atoms is too low, by up to about half where that atom is much the lighter. The layer is held still too, so the stretch of a heavy atom's bond to one of its light atoms can be several times too low. The layer's copies are spectators, and whatever the equation names is added to them. Every structure has that same count, which stay whole on the slab but are arranged anew, and its energy is taken against the layer alone, as its own search arranged it, which needn't be the lowest way. What is added can squeeze the spectators into the rest of a small cell, which can cost more than on a wide face at this coverage. Only a metal atom that is added, bare or in a complex, may bond to spectators, and not if one of its ligands is their like. Any other bond to one counts as another species, and so as another step. Whether such a layer would form, or last at a process's temperature, isn't tested here. Each reactant and product is at its lowest found, in a cell of its own with the whole layer. But SiH3N(CH3)2* was sought by landing the free molecule, so a lower form may lie behind a barrier. A path may pass through such a form, and the values still count from the given one.", "the_layer_alone_in_rev-vdW-DF2": {"copies_by_their_bonds": {"P to 1 Ni": 3}}, "search": "The learned potential PET-MAD began 18 scans and 40 guesses with the bonds half made, tried tops in 64 further arrangements of the spectators, and refined the lowest. DFT tried 3 of its lowest paths, and a lower one may exist. Moves between sites, of the spectators too, are taken to be faster than the step.", "known_errors": ["Against 15 barriers of small molecules on Ru, Rh, Ir and NiAl, derived from measurements (three are those of functionals that match molecular beams, one of them RPBE), the mean absolute error was 0.41 eV (46% of the mean size) in rev-vdW-DF2, 0.50 (55%) in r²SCAN+rVV10, 0.35 (39%) in optB88-vdW and 0.16 (18%) in RPBE. On average rev-vdW-DF2 put the 7 from the gas 0.56 eV (77%) too low, the 5 splittings on the surface 0.29 eV (31%) too low and the 3 recombinations 0.28 eV (22%) too high. In rev-vdW-DF2, 29 differences between them of over 0.2 eV (0.87 on average) were 58% off, and 86% had the right sign. So rev-vdW-DF2 missed our pass mark (0.2 eV and 25%, with differences under 50% off and 85% right in sign). RPBE met it. Trends between faces are barely tested. No measured case had a halogen, a precursor or a large ligand, or was on Mo or a silicide.", "That check is of clean faces. Among spectators only two values were checked, water's binding among O on Ru and CO's barrier to burning among O on Rh (with 0.44 of a layer, against the measured 0.5), and the mean absolute error was 0.18 eV (20% of the mean size) in rev-vdW-DF2, 0.33 (37%) in r²SCAN+rVV10, 0.18 (21%) in optB88-vdW and 0.27 (30%) in RPBE. These are too few for a pass.", "A lower arrangement may exist. A fragment that is no step's reactant has seldom had such a start.", "Of 161 random states and tops on covered faces, a search twice as long from another seed found one lower by over 0.1 eV for 29 (18%), by 1.12 eV at most, and only a higher one for 25. It found one for 1 of the 2 that had none.", "In 14 random cases with no spin in the narrower cells, VASP's r²SCAN+rVV10 gave the saddles' heights over their two ends within 0.008 eV of this program's on average (1.0% of their mean size), and 0.04 eV at worst."], "outcome": "The top is a saddle that was converged on DFT's forces, with a negative curvature along its mode. DFT relaxations from its two sides gave the structures before and after it. Those could stop at 0.05 eV/Å, so either may be a shelf and no true minimum.", "top_above_the_reactants_eV": {"covered": {"rev-vdW-DF2": 0.13, "r²SCAN+rVV10": 0.08, "optB88-vdW": 0.14, "RPBE": 0.1, "range": "0.06 eV, 53% of their mean size (0.06 eV without RPBE)"}, "clean": {"rev-vdW-DF2": 0.16, "r²SCAN+rVV10": 0.13, "optB88-vdW": 0.18, "RPBE": 0.07}}, "top_above_the_free_molecule_eV": {"covered": {"rev-vdW-DF2": -1.86, "r²SCAN+rVV10": -2.11, "optB88-vdW": -1.87, "RPBE": -0.39, "range": "1.72 eV, 110% of their mean size (0.25 eV without RPBE)", "signs": "agree"}, "clean": {"rev-vdW-DF2": -2.1, "r²SCAN+rVV10": -2.43, "optB88-vdW": -1.98, "RPBE": -1.07}}, "rise_of_the_top_from_the_clean_face_eV": {"rev-vdW-DF2": 0.24, "r²SCAN+rVV10": 0.32, "optB88-vdW": 0.11, "RPBE": 0.68, "range": "0.57 eV, 169% of their mean size (0.21 eV without RPBE)", "signs": "agree"}, "entrance": "PET-MAD pressed the molecule through the layer onto the slab and lifted it off in several ways, and DFT relaxed only the highest point of the lowest one or two, with the height of its centre held and springs that keep its bonds from stretching far, which can raise it. A point whose layer then moved by over 0.8 Å is passed over, so the easiest way in may be lower. It lay 4.8 Å from the slab, and at -0.20 eV against the free molecule in rev-vdW-DF2. So no clear barrier over the gas was seen, but the potential may hide one further in. The layer moved by up to 0.6 Å in that relaxation, so a point further in may lie higher.", "rates": {"about": "By transition-state theory, at kT/h over the highest in free energy of the top and the two sides, with no tunnelling, diffusion or count of equivalent paths. Where two fragments meet, a constant is per site, and is to be multiplied by both coverages. The adsorbate's atoms vibrate harmonically on a rigid slab, with imaginary modes and those under 50 cm⁻¹ raised to that, which understates the entropy of what is loosely bound. They leave out the layer's own vibrations and the entropy of its arrangements. The products apart have no energy here, so no rise to them is counted.", "°C": [200, 300, 400], "forward": {"rev-vdW-DF2_zero_point_change_to_the_top_eV": -0.09, "rev-vdW-DF2_prefactor_over_the_top_at_300_°C_per_s": "3.2e+13", "log10_rate_constant_per_s": {"rev-vdW-DF2": [13.0, 13.1, 13.1], "r²SCAN+rVV10": [13.0, 13.1, 13.1], "optB88-vdW": [12.9, 13.0, 13.1], "RPBE": [13.0, 13.1, 13.1], "range": [0.1, 0.1, 0.0], "range_without_RPBE": [0.1, 0.1, 0.0]}}, "from_the_gas": {"about": "Of an ideal gas that is trapped at every collision, and then either leaves or takes this step, on 15 sites a nm². It assumes a free way to where the path begins, which may be a ready hole in the layer, so the real chance may be orders of magnitude lower.", "collisions_per_site_and_s_at_10_Pa": [9300.0, 8500.0, 7800.0], "log10_chance_per_collision_if_the_way_in_is_free": {"rev-vdW-DF2": [0.0, 0.0, 0.0], "r²SCAN+rVV10": [0.0, 0.0, 0.0], "optB88-vdW": [0.0, 0.0, 0.0], "RPBE": [-1.4, -2.1, -2.6], "range": [1.4, 2.1, 2.6], "range_without_RPBE": [0.0, 0.0, 0.0]}}}, "in_rev-vdW-DF2": {"apart": {"SiH3N(CH3)2*": "N to 1 Ni; Si to 2 Ni and 1 Si; H to 1 Ni (×2)", "H*": "H to 2 Ni"}, "along_the_path": {"before": {"eV_against_the_top_on_the_structures_mesh": -0.01, "parting_Si10–H11_Å": 1.81, "bonded": "H to 1 Ni (×3); Si to 2 Ni"}, "top": {"eV_against_the_top_on_the_structures_mesh": 0.0, "parting_Si10–H11_Å": 2.02, "bonded": "H to 1 Ni (×3); Si to 2 Ni"}, "after": {"eV_against_the_top_on_the_structures_mesh": -0.05, "parting_Si10–H11_Å": 2.49, "bonded": "H to 1 Ni (×2); Si to 2 Ni; H to 1 Ni and 1 Si"}}, "at_the_top": {"bonds_to_the_slab_Å": {"H8–Ni(s)": [1.78], "Si10–Ni(s)": [2.26, 2.31], "H11–Ni(s)": [1.53], "H12–Ni(s)": [1.59]}, "own_bonds_Å": {"C1–N5": 1.46, "N5–C6": 1.43, "C6–H8": 1.17, "N5–Si10": 1.75, "Si10–H12": 1.7, "Si10–H13": 1.49}, "bader_charge_e": 0.22, "bader_charges_e": {"C1": 0.33, "N5": -1.42, "C6": 0.37, "Si10": 2.15}, "work_function_eV": {"the_layer_alone": 5.45, "with_it": 4.96}, "wavenumbers_cm-1": "323i 68 80 110 157 180 208 273 320 347 377 443 461 579 651 739 772 960 1003 1066 1099 1109 1175 1259 1303 1388 1411 1426 1434 1449 1590 1752 2166 2285 2823 2948 2953 3021 3075", "to_the_nearest_spectators_Å": ["H7–F(l) 2.43", "H9–F(l) 2.64", "Si10–F(l) 3.38"], "structure_Å": "C1 0.00 0.00 2.84; H2 0.38 -0.49 3.75; H3 0.71 -0.21 2.01; H4 -0.01 1.09 3.01; N5 -1.33 -0.49 2.51; C6 -1.43 -1.91 2.42; H7 -2.46 -2.24 2.24; H8 -0.73 -2.34 1.59; H9 -1.03 -2.39 3.33; Si10 -2.42 0.59 1.67; H11 -1.17 1.98 0.91; H12 -3.76 -0.45 1.58; H13 -2.85 1.63 2.65; Ni(s) -0.94 -2.85 -0.10; Ni(s) -1.84 1.49 -0.38; Ni(s) -3.63 -0.32 0.00; F(l) -4.08 -4.04 2.10; F(l) 0.92 -4.08 2.74; F(l) -5.40 1.36 3.09"}}, "doubts": ["Some of these results are doubtful; see the notes after them."], "notes_on_the_results": {"doubts": ["In rev-vdW-DF2 2 of 7 starts of SiH3N(CH3)2* didn't stay as they were. The lowest of those became SiH2N(CH3)2* + H*, 0.08 eV above the given state, which may be short-lived.", "On PET-MAD 9 of 56 starts of SiH3N(CH3)2* broke up, so it may split where it reaches the slab, as most of those starts put it in a ready hole in the layer. Its state is only the lowest that stayed whole.", "In rev-vdW-DF2 1 of 5 starts of SiH3N(CH3)2* on the clean face didn't stay as they were. The lowest of those became SiH2N(CH3)2* + H*, 0.04 eV below the given state, which may be short-lived.", "On PET-MAD 17 of 112 starts of SiH3N(CH3)2* on the clean face broke up, so it may split as it lands. Its state is only the lowest that stayed whole."]}, "run_times": ["a search for a fragment's layers with the learned potential PET-MAD (120 atoms): 4,139 s on 16 vCPUs (AMD EPYC).", "anneals by molecular dynamics, and relaxations with a learned potential, and not DFT (84 atoms): 119 s on one shared H100.", "relaxations with a learned potential, and not DFT (84 atoms): 1 s on one shared H100.", "rev-vdW-DF2 relaxation of a slab in our DFT code, 5 runs (84 atoms): 105 to 197 s each on 16 vCPUs (AMD EPYC).", "rev-vdW-DF2 single point on a slab in our DFT code, with a search for lower electronic states, 4 runs (84 to 97 atoms): 224 to 655 s each on 16 vCPUs (AMD EPYC, Intel Xeon).", "a search for a fragment's poses with the learned potential PET-MAD (85 atoms): 817 s on 16 vCPUs (AMD EPYC).", "a search for a step's saddles with the learned potential PET-MAD, 2 runs (85 to 97 atoms): 902 to 992 s each on 16 vCPUs (AMD EPYC).", "a search for a fragment's poses among spectators with the learned potential PET-MAD (97 atoms): 1,078 s on 16 vCPUs (AMD EPYC).", "rev-vdW-DF2 search for a saddle and its ends in our DFT code, with the learned potential PET-MAD choosing the steps (97 atoms): 548 s on 16 vCPUs (AMD EPYC).", "r²SCAN+rVV10 single point on a slab in our DFT code, with a search for lower electronic states, 2 runs (84 to 97 atoms): 132 to 157 s each on 16 vCPUs (AMD EPYC).", "optB88-vdW single point on a slab in our DFT code, with a search for lower electronic states, 2 runs (84 to 97 atoms): 61 to 151 s each on 16 vCPUs (AMD EPYC, Intel Xeon).", "RPBE single point on a slab in our DFT code, with a search for lower electronic states, 2 runs (84 to 97 atoms): 37 to 40 s each on 16 vCPUs (AMD EPYC).", "rev-vdW-DF2 force constants of an adsorbate by finite differences in our DFT code, 3 runs (97 atoms): 756 to 995 s each on 16 vCPUs (Intel Xeon)."]}